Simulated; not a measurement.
{"formula": "C2H20CuLi2N6O22P6", "space_group": "P-1", "property": "surface energy and band edges", "of": {"face": "(1 0 0)", "termination": "H2O, with O at 0.22 Å beneath it as cut"}, "method": {"name": "r²SCAN+rVV10 on a slab, with HSE06 for the band edges that are marked so", "program": "dft", "known_error": "Magnets with a gap are untested, and on ten faces of other crystals ionisation energies were on average 0.8 eV too low in r²SCAN and 0.4 eV off in HSE06, and up to 1.7 and 1.1 too low."}, "notes": ["The slab was started in the crystal's magnetic order, and no other was tried at the face.", "The moments are sizes, for each element's outermost atoms, however deep those lie. Each is within a sphere whose radius is about 0.4 of its atom's shortest bond, so a change in that bond at the face changes the value by that alone.", "The slab's atoms weren't shaken in DFT, so any distortion that orders the orbitals at the face may have been missed. In our tests with a U on six faces whose ions have a choice of orbitals, shaking lowered two surface energies, by 12 and 23%.", "The slab is bare and stoichiometric. A learned potential (PET-OMat) chose its cut and starting positions, from which r²SCAN+rVV10 relaxed it, with its middle held. A reconstruction may have been missed.", "The remaining notes are on the crystal's structure and ground state.", "r²SCAN binds monovalent Cu in oxides too weakly against divalent Cu and the metal, by about 0.1 eV for each Cu atom in our test against measurement. So it makes Cu₂O unstable against CuO and Cu, though the real one is stable.", "Without a U, the gap in r²SCAN+rVV10 of a compound with moments on an open d shell can be several times too narrow.", "r²SCAN+rVV10 can choose the wrong magnetic order, or give one to a crystal that really has none."], "caution": "The crystal's structure or ground state is in some doubt; see the notes after the results.", "values": {"surface_energy_J_per_m2": 0.25, "ionisation_energy_eV": 6.11, "electron_affinity_eV": 4.81, "ionisation_energy_hse06_eV": 7.64, "electron_affinity_hse06_eV": 3.52, "gap_at_face_eV": 1.31, "tensile_surface_stress_averaged_over_directions_N_per_m": 0.0, "outer_atoms_move_out_from_slab_middle_A": {"O": -0.01, "H": {"least": -0.36, "greatest": 0.08}}, "moment_within_spheres_of_topmost_atoms_μB": {"Cu": 0.75}, "their_moment_within_spheres_in_the_crystal_μB": {"Cu": 0.75}}, "structure": {"cell": {"a": 7.379, "b": 9.23, "c": 9.345, "alpha": 85.72, "beta": 71.87, "gamma": 71.29}, "sites": [["Li", "2i", 0.3213, 0.4436, 0.353], ["Cu", "1a", 0, 0, 0], ["C", "2i", 0.2558, 1.0033, 0.4558], ["P", "2i", 0.0721, 0.4868, 0.7115], ["P", "2i", 0.1757, 0.7066, 0.158], ["P", "2i", 0.2322, 0.6771, 0.8444], ["O", "2i", 0.0265, 0.338, 0.7973], ["O", "2i", 0.0461, 0.8128, 0.8799], ["O", "2i", 0.1171, 0.8771, 0.1453], ["O", "2i", 0.1228, 0.3906, 0.2776], ["O", "2i", 0.1751, 0.5282, 0.8237], ["O", "2i", 0.222, 0.4343, 0.5629], ["O", "2i", 0.2965, 0.6263, 0.9948], ["O", "2i", 0.3004, 0.6392, 0.2586], ["O", "2i", 0.3212, 0.0126, 0.8621], ["O", "2i", 0.3855, 0.2295, 0.0088], ["O", "2i", 0.4118, 0.6858, 0.7208], ["N", "2i", 0.2036, 0.0659, 0.3357], ["N", "2i", 0.2636, 0.0916, 0.5586], ["N", "2i", 0.3018, 0.8529, 0.4725], ["H", "2i", 0.1535, 0.1813, 0.3286], ["H", "2i", 0.1768, 0.0024, 0.2651], ["H", "2i", 0.2412, 0.2049, 0.5427], ["H", "2i", 0.2964, 0.0482, 0.6542], ["H", "2i", 0.3004, 0.7838, 0.3935], ["H", "2i", 0.2792, 0.287, 0.0954], ["H", "2i", 0.3317, 0.098, 0.9126], ["H", "2i", 0.3495, 0.803, 0.5606], ["H", "2i", 0.4229, 0.9242, 0.8835], ["H", "2i", 0.4219, 0.3065, 0.9404]], "relaxed_in": "r²SCAN+rVV10", "starting_structure": "a measured one from the Crystallography Open Database", "slab": {"atoms": 177, "thickness_A": 20.0, "surface_cell": {"a": 9.34, "b": 9.23, "gamma": 94.3}}}, "ground_state": {"method": "r²SCAN+rVV10", "program": "dft", "energy_above_hull_meV_per_atom": 39, "magnetic_order": "ferromagnetic", "kind_of_order_is_decided_in_this_method": false}, "notes_on_the_results": {"notes": ["The cut breaks 2.3 Li–O (1.88 Å) bonds per nm², besides 2.3 H···O (2.10 Å) hydrogen bonds, for the two new faces together.", "The remaining notes are on the crystal's structure and ground state.", "The magnetic order is undecided, since the lowest states are too close to rank with confidence. The spins lie 7.4 Å or more apart and hardly couple, so they would be paramagnetic at all but the lowest temperatures."]}, "run_times": {"this_property": ["The learned potential PET-OMat, first guess at the structure, which DFT may not use (59 atoms): 25 s on 4 vCPUs (Intel Xeon).", "The learned potential PET-OMat, screening and relaxations of candidate slabs, 6 runs: from 10 s (at most 96 atoms) to 23 min (at most 200 atoms, 12 faces) on 16 vCPUs, summing to 37 min.", "r²SCAN+rVV10 relaxation in a fixed cell, 6 runs (spin-polarised, cell with vacuum): from 74 s (118 atoms, 4 k-points, 8 steps) to 7.0 min (295 atoms, 6 k-points, 10 steps) on 16 vCPUs (AMD EPYC), summing to 22 min.", "r²SCAN+rVV10 single point, 12 runs (spin-polarised): from 22 s (59 atoms, 36 k-points) to 5.9 min (295 atoms, 12 k-points, cell with vacuum) on 16 vCPUs (AMD EPYC), summing to 18 min.", "r²SCAN+rVV10 single point with band energies, 4 runs (spin-polarised): from 15 s (59 atoms, 18 k-points, bands at 1 k-point) to 9.7 min (295 atoms, 12 k-points, bands at 14 k-points, cell with vacuum) on 16 vCPUs (AMD EPYC), summing to 16 min.", "HSE06 single point with band energies (59 atoms, 18 k-points, bands at 1 k-point, spin-polarised): 54 s on 32 vCPUs (AMD EPYC).", "HSE06 single point, 3 runs (4 k-points, spin-polarised, cell with vacuum): from 3.2 min (118 atoms) to 12 min (177 atoms) on 16 vCPUs (AMD EPYC), summing to 21 min.", "Together these used 31 vCPU-hours.", "These runs were for 3 cuts of its faces together."]}}